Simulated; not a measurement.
{"formula": "Ti4CuAg", "space_group": "P4/mmm", "property": "relaxed structure and formation energy", "method": {"name": "r²SCAN", "program": "dft", "known_error": "On alloys and other crystals with few anions or none in our tests, it missed measured formation enthalpies by 0.05 eV per atom and volumes by 1.5% on average. Its competing phases and elements may have used any of our builds. Put on one zero, their energies agreed within 0.13 meV per atom in nine of ten, but about one magnetic run in fifty ended in another state."}, "notes": ["A learned potential took the relaxation's first steps, and DFT finished it. No distortion of lower symmetry was looked for, except any that an order of spins or orbitals brings, so the crystal may be unstable against one.", "The hull is built from a list of measured and predicted phases of these elements, in the same method. Most of those were relaxed by a learned potential and then loosely by DFT, which in a few left the potential's cell as it was.", "In our tests the cohesive energies of 22 transition metals missed by 0.4 eV per atom on average, and a compound carries its elements' errors in proportion.", "The states at the Fermi level are averaged over about 0.1 eV.", "A label such as Ti1 counts that element's sites, in the structure's order.", "The formation energy is relative to ω-Ti (lower in r²SCAN than its usual form), fcc Cu and fcc Ag.", "Our list of phases has no other structure of this formula, so none was compared.", "The relaxed crystal is itself among the listed phases, one from the Materials Project."], "values": {"formation_energy_eV_per_atom": -0.08, "energy_above_hull_meV_per_atom": 0, "cohesive_energy_eV_per_atom": 4.33, "band_gap_eV": 0.0, "states_at_fermi_level_per_eV_per_atom": 0.57, "unenhanced_sommerfeld_coefficient_mJ_per_K2_per_mol_of_atoms": 1.33, "density_g_per_cm3": 6.22, "volume_Å3_per_atom": 16.14, "magnetic_order": "none", "dimensions_of_bonding": 3, "is_polar": false, "nearest_neighbours_Å": {"Ti–Cu": 2.69, "Ti–Ti": 2.8, "Ti–Ag": 2.91}, "neighbours": {"Ti1": "8 Ti (4 at 2.80 and 4 at 2.93 Å) and 4 Ag at 2.91 Å [cuboctahedron]", "Ti2": "4 Cu at 2.69 Å and 9 Ti (4 at 2.80, 4 at 2.93 and 1 at 3.42 Å)", "Cu": "8 Ti at 2.69 Å and 4 Cu at 2.93 Å [cuboctahedron]", "Ag": "8 Ti at 2.91 Å and 4 Ag at 2.93 Å [cuboctahedron]"}, "lowest_mixture_of_other_formulas": [{"formula": "Ti8CuAg3", "space_group": "P4/mmm", "share_of_atoms": 0.5, "formation_energy_eV_per_atom": -0.062, "structure_is_by_analogy": true}, {"formula": "Ti8Cu3Ag", "space_group": "P4/mmm", "share_of_atoms": 0.5, "formation_energy_eV_per_atom": -0.099, "structure_is_by_analogy": true}], "energy_above_that_mixture_meV_per_atom": 0}, "structure": {"cell": {"a": 2.934, "c": 11.245}, "sites": [["Ti", "2g", 0, 0, 0.3186], ["Ti", "2h", 0.5, 0.5, 0.152], ["Cu", "1a", 0, 0, 0], ["Ag", "1d", 0.5, 0.5, 0.5]], "relaxed_in": "r²SCAN", "before_relaxation": {"source": "a calculated one from the Materials Project", "space_group": "P4/mmm", "cell": {"a": 2.934, "c": 11.255}, "sites": [["Ti", "2g", 0, 0, 0.319], ["Ti", "2h", 0.5, 0.5, 0.1525], ["Cu", "1a", 0, 0, 0], ["Ag", "1d", 0.5, 0.5, 0.5]]}}, "notes_on_the_results": {"notes": ["No lower state came from starting with parallel or opposed spins."]}, "run_times": {"relaxation_and_ground_state": ["The learned potential PET-MAD, first guess at the structure, which DFT may not use (6 atoms): 20 s on 4 vCPUs (AMD EPYC).", "r²SCAN single point, 14 runs: from 4 s (6 atoms, 400 k-points, light settings) to 79 s (12 atoms, 216 k-points, spin-polarised, light settings) on 4 vCPUs, summing to 3.9 min.", "r²SCAN relaxation (6 atoms, 392 k-points, 6 steps): 21 s on 4 vCPUs (Intel Xeon Platinum 8488C).", "r²SCAN single point with band energies (6 atoms, 484 k-points, bands at 207 k-points): 9 s on 4 vCPUs (AMD EPYC 9R45).", "Together these used 19 vCPU-minutes."]}}